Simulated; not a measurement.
{"formula": "PdCl5", "space_group": "P-1", "property": "band gap", "method": {"name": "HSE06, without phonons or spin–orbit coupling", "program": "dft", "known_error": "In our one test on a magnet of a 4d or 5d metal HSE06's gap was about 2 eV wider than the measured one, and in 44 magnetic insulators of 3d metals it missed by 0.7 eV on average."}, "notes": ["Whether the gap is direct is judged in the zone of the magnetic cell, which is twice as large as the crystal's primitive cell and folds its bands.", "The remaining notes are on the crystal's structure and ground state.", "DFT overbinds the Cl₃⁻ ion. In our test of the free ion, Cl⁻ and Cl₂ bind by 1.07 eV in CCSD(T), but by 1.50 in r²SCAN and 1.29 in HSE06. So a crystal that holds it can seem more stable than it is, by about that difference for each ion. In our tests on three salts of Br₃⁻ and I₃⁻, which are measured from the solid halogens, r²SCAN and HSE06 differed by under 0.1 eV, against 0.6 to 0.7 for those of F₃⁻.", "r²SCAN+rVV10 can choose the wrong magnetic order, or give one to a crystal that really has none."], "values": {"band_gap_eV": 1.56, "gap_type": "indirect", "least_direct_gap_eV": 1.75, "sizes_of_the_largest_moments_within_atomic_spheres_μB": {"Pd": 0.54, "Cl": 0.14}}, "structure": {"cell": {"a": 3.675, "b": 5.734, "c": 7.352, "alpha": 105.53, "beta": 93.33, "gamma": 103.83}, "sites": [["Pd", "1a", 0, 0, 0], ["Cl", "1b", 0, 0, 0.5], ["Cl", "2i", 0.1414, 0.2629, 0.3143], ["Cl", "2i", 0.3692, 0.7512, 0.0736]], "relaxed_in": "r²SCAN+rVV10", "starting_structure": "a calculated one from the Alexandria database"}, "ground_state": {"method": "r²SCAN+rVV10", "program": "dft", "energy_above_hull_meV_per_atom": 50, "band_gap_eV": 0.51, "magnetic_order": "antiferromagnetic"}, "run_times": {"this_property": ["HSE06 single point with band energies (12 atoms, 30 k-points, bands at 12 k-points, spin-polarised): 27 s on 16 vCPUs (AMD EPYC)."]}}